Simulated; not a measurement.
{"formula": "Dy2Pd2Pb", "space_group": "P4/mbm", "property": "plasma frequency and Fermi velocity", "method": {"name": "r²SCAN", "program": "Our DFT code and BoltzTraP2 26.3.1", "known_error": "In our tests on 28 metals, its plasma frequencies missed the measured ones by 13% in the median and were mostly too high, most of all in the magnets Fe and FeSn, at 1.7 and 2.6 times the measured."}, "notes": ["BoltzTraP2 interpolated the bands from 4194 irreducible k-points. The sums over the Fermi surface are at 300 K, without spin–orbit coupling. The plasma frequency is Drude's, unscreened. All electrons are taken to have one mean free path λ, which isn't calculated. Correlations that make electrons heavier are left out.", "The remaining notes are on the crystal's structure and ground state.", "Dy is calculated as trivalent, with its 4f electrons held in the core, so their moment and levels are left out. Its PAW file is pslibrary's, regenerated with an added f projector that was set by agreement with VASP.", "The ground state's values with spin–orbit coupling are our DFT code's without it, plus the changes that VASP finds in r²SCAN, since our DFT code can't add it with our PAW files that hold 4f electrons in the core."], "structure": {"cell": {"a": 7.819, "c": 3.623}, "sites": [["Dy", "4g", 0.1722, 0.6722, 0], ["Pd", "4h", 0.3749, 0.8749, 0.5], ["Pb", "2b", 0, 0, 0.5]], "relaxed_in": "r²SCAN", "starting_structure": "a measured one from the Crystallography Open Database"}, "values": {"plasma_frequency_eV": 4.36, "rms_fermi_velocity_1e5_m_per_s": 5.68, "resistivity_times_mean_free_path_1e-16_ohm_m2": 16.0, "lowest_plasma_frequency_eV": 3.7, "highest_plasma_frequency_eV": 5.45, "resistivity_times_mean_free_path_along_best_axis_1e-16_ohm_m2": 12.2, "resistivity_times_mean_free_path_along_worst_axis_1e-16_ohm_m2": 18.9}, "ground_state": {"method": "r²SCAN", "program": "our DFT code", "energy_above_hull_meV_per_atom": 0, "magnetic_order_without_4f_moments": "none"}, "notes_on_the_results": {"notes": ["The plasma frequency is 3.70 eV in the ab plane and 5.45 along c, with a root mean square of 4.36. On their own k-mesh, these sums have 0.50 states per eV and atom at the Fermi level.", "The resistivity times λ is 18.9 × 10⁻¹⁶ Ω m² in the ab plane and 12.2 along c, with a harmonic mean of 16.0."]}, "run_times": {"this_property": ["Our DFT code, r²SCAN single point with band energies (10 atoms, 192 k-points, bands at 48 k-points): 18 s on 4 vCPUs (AMD EPYC).", "Our DFT code, r²SCAN single point with band energies, 14 runs (10 atoms, 192 k-points): from 11 s (bands at 105 k-points) to 35 s (bands at 1,048 k-points) on 16 vCPUs (AMD EPYC), summing to 5.1 min.", "BoltzTraP2, band interpolation and Boltzmann transport, 5 runs (10 atoms, 9 bands): from 4 s (48 irreducible k-points) to 21 s (1,573 irreducible k-points) on 4 vCPUs (Intel Xeon), summing to 45 s.", "BoltzTraP2, band interpolation and Boltzmann transport (10 atoms, 9 bands, 4,194 irreducible k-points): 85 s on 32 vCPUs (AMD EPYC).", "Together these used 2.2 vCPU-hours."]}}